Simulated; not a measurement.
{"formula": "ScAuAs2", "space_group": "P4/nmm", "property": "Mössbauer parameters", "of": {"nucleus": "197Au"}, "method": {"name": "r²SCAN", "program": "dft", "known_error": "Those of linear gold(I) were 11 to 38% too small, and those of square-planar gold(III) up to 1.9 mm/s off, most of all where the measured one is near zero."}, "notes": ["Spin–orbit coupling is left out, which can move the gradients at and beside Au. In our tests it moved some heavy elements' by next to nothing, and Bi's in Bi₂Se₃ by over half."], "caution": "The crystal's structure or ground state is in some doubt; see the notes after the results.", "values": {"sites": {"Au": {"isomer_shift_mm_per_s": null, "quadrupole_splitting_mm_per_s": 1.09, "Vzz_1e21_V_per_m2": 10.3, "asymmetry": 0, "Vzz_axis": "along c"}}}, "structure": {"origin_choice": 2, "cell": {"a": 3.875, "c": 9.96}, "sites": [["Sc", "2c", 0.25, 0.25, 0.2771], ["Au", "2a", 0.75, 0.25, 0], ["As", "2b", 0.75, 0.25, 0.5], ["As", "2c", 0.25, 0.25, 0.7952]], "relaxed_in": "r²SCAN", "starting_structure": "a guess, made by putting other elements into a known structure and scaling its cell"}, "ground_state": {"method": "r²SCAN", "program": "dft", "energy_above_hull_meV_per_atom": 169, "magnetic_order": "none"}, "notes_on_the_results": {"notes": ["The parameters are for atoms at rest. Velocities are for the γ ray of 77.3 keV. The splitting has the sign of eQVzz, for the ground level's tabulated quadrupole moment Q of +547 mb (Stone, IAEA, INDC(NDS)-0833, 2021).", "At Au the isomer shift comes out as −0.15 mm/s.", "By Löwdin's projections in the DFT code, Au's d orbitals hold 9.70 electrons, and dxy + dx²−y² − (dxz + dyz)/2 − dz² is +0.01, with z along the axis of Vzz. These counts move charge from anions to cations, so they compare only between sites with like neighbours, and to about 0.03 electron. A positive imbalance makes Vzz more positive, but uneven p orbitals, which aren't counted, often outweigh it.", "The isomer shift is against a source in Pt, from the density at the nucleus by a straight line that is fitted to the measured shifts of 12 sites. It misses those by nearly a fifth of their range, so the shift isn't given as a value.", "The remaining notes are on the crystal's structure and ground state.", "The crystal's relaxation moved far from the starting structure."]}, "run_times": {"this_property": ["r²SCAN single point with electric field gradients (8 atoms, 2,700 k-points): 61 s on 4 vCPUs (Intel Xeon).", "r²SCAN single point with electric field gradients on a coarser k-mesh as a check (8 atoms, 1,280 k-points): 60 s on 4 vCPUs (Intel Xeon).", "r²SCAN single point (8 atoms, 588 k-points): 21 s on 4 vCPUs (AMD EPYC).", "Together these used 9.5 vCPU-minutes."]}}